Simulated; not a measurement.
{"formula": "Ba5Sr4Mg", "space_group": "P4/mmm", "property": "orbital make-up of the electronic states", "method": {"name": "r²SCAN, with Löwdin's projections of the states", "program": "our DFT code", "known_error": "In our tests on 61 crystals, our DFT code and VASP agreed within 0.05 eV on a centre and 1 point on a share nine times in ten, but another choice of orbitals often changes a share by 10 to 60% of itself, and typically moves a centre by 0.1 eV, or by 0.3 for an early metal's d and 0.7 for a metal's p."}, "notes": ["Our DFT code projects the states on free atoms' orbitals, made orthogonal by Löwdin's method, and our own script averages over energy, so counts and shares are approximate."], "caution": "The crystal's structure or ground state is in some doubt; see the notes after the results.", "values": {"filled_shells": null, "shares_at_the_fermi_level_percent": null}, "structure": {"cell": {"a": 4.283, "c": 31.727}, "sites": [["Ba", "1a", 0, 0, 0], ["Ba", "2g", 0, 0, 0.2142], ["Ba", "2g", 0, 0, 0.4304], ["Sr", "2h", 0.5, 0.5, 0.1058], ["Sr", "2h", 0.5, 0.5, 0.3206], ["Mg", "1d", 0.5, 0.5, 0.5]], "relaxed_in": "r²SCAN", "starting_structure": "a calculated one from the Alexandria database"}, "ground_state": {"method": "r²SCAN", "program": "our DFT code", "energy_above_hull_meV_per_atom": 14, "magnetic_order": "ferrimagnetic", "kind_of_order_is_decided_in_this_method": false}, "notes_on_the_results": {"notes": ["A run for this analysis departs from the ground state's: the energy differs by over 25 meV per atom. So one of the two isn't converged, or they are in different states. For that reason its figures, which follow, don't count as the crystal's values. Filled states per atom, of the shells that this analysis covers, with their centre, and in brackets their mean energies around the 10% and the 90% mark: Ba 5p, 6.0 electrons at −14.67 eV (−14.91 to −14.39). Energies are from the Fermi level, and states are counted down to −17 eV. A shell may have gaps between its marks, and a little weight in a distant band can pull either one far out.", "A run for this analysis departs from the ground state's: the energy differs by over 25 meV per atom. So one of the two isn't converged, or they are in different states. For that reason its figures, which follow, don't count as the crystal's values. States at the Fermi level, per eV and per atom of each element: Ba 5d 0.860 and Sr 4d 0.591. So the states there are 53% Ba 5d, 29% Sr 4d and 18% in other orbitals. The d shells of Ba and Sr are wide enough to take in part of their neighbours' states, so their shares can be too high. All the states, of both spins, per eV and atom: 0.812 at the Fermi level. Below it they average 1.164 over 0.3 eV and 0.906 over 1.5 eV, and above it 1.705 and 1.802. Averaged over about 0.1 eV, the curve that gives those means has 1.261 at its own Fermi level, so the figures at the Fermi level depend much on how the states are smeared and sampled. Within 1.5 eV of the Fermi level, and averaged over about 0.1 eV, that density is highest (2.14) at +0.50 eV. It is lowest (0.51) at the lower end of that range.", "The remaining notes are on the crystal's structure and ground state.", "DFT often gives a metal weak moments that the real one lacks, so this one's may not be real."]}, "run_times": {"this_property": ["Our DFT code, r²SCAN single point with density of states, 8 runs (10 atoms, 675-point k-mesh for the density of states, spin-polarised): from 3.3 min (192 k-points) to 5.9 min (507 k-points) on 16 vCPUs (AMD EPYC), summing to 32 min.", "Of these, the runs added for the analysis of the shells (methods run: r²SCAN) used 4.1 vCPU-hours.", "Of these, the runs added for the analysis of the Fermi level (methods run: r²SCAN) used 4.5 vCPU-hours.", "A calculation may also rest on runs that weren't added for it."]}}